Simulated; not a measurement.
{"formula": "BaCa2Ti2H14", "space_group": "I4/mmm", "property": "elastic stiffness", "method": {"name": "r²SCAN, from the stresses under strains of about 1% with the atoms relaxed, at 0 K", "program": "dft", "known_error": "In our tests of r²SCAN on semiconductors and insulators without moments, the bulk modulus was typically 6% from the measured one (167 crystals), and the shear modulus 4%, mostly too high (57)."}, "notes": ["The constants are the independent ones, in Voigt's notation, with x along a and y in the plane of a and b.", "The first three moduli are a polycrystal's, as Hill's means of Reuss's and Voigt's bounds, and they give the sound speeds and the Debye temperature. The hydrostatic bulk modulus is a single crystal's, in the limit of zero pressure. The minimum conductivity is Cahill's estimate of what vibrations alone would carry in the same solid fully disordered, at high temperature, and isn't the crystal's.", "An elastically stable crystal can still have unstable vibrations.", "The remaining notes are on the crystal's structure and ground state.", "The gap in r²SCAN is typically 20 to 30% too narrow, by our tests."], "values": {"bulk_modulus_GPa": 58.8, "shear_modulus_GPa": 40.7, "young_modulus_GPa": 99.3, "poisson_ratio": 0.22, "elastically_stable": true, "elastic_constants_GPa": {"C11": 98.0, "C12": 31.5, "C13": 37.2, "C33": 126, "C44": 45.8, "C66": 41.7}, "density_g_per_cm3": 2.96, "hydrostatic_bulk_modulus_GPa": 58.3, "bulk_modulus_bounds_GPa": [58.3, 59.3], "shear_modulus_bounds_GPa": [40.4, 41.1], "universal_anisotropy_index": 0.11, "bulk_over_shear_modulus": 1.44, "young_moduli_along_x_y_z_GPa": [82.2, 82.2, 105], "linear_compressibilities_along_x_y_z_per_TPa": [6.56, 6.56, 4.05], "longitudinal_sound_speed_km_per_s": 6.19, "transverse_sound_speed_km_per_s": 3.71, "mean_sound_speed_km_per_s": 4.11, "debye_temperature_K": 574, "minimum_lattice_thermal_conductivity_W_per_m_K": 1.7}, "structure": {"cell": {"a": 5.191, "c": 13.646}, "sites": [["Ba", "2a", 0, 0, 0], ["Ca", "4d", 0, 0.5, 0.25], ["Ti", "4e", 0, 0, 0.4039], ["H", "4e", 0, 0, 0.2703], ["H", "8j", 0.2392, 0.5, 0], ["H", "16m", 0.2345, 0.2345, 0.3585]], "relaxed_in": "r²SCAN", "starting_structure": "a calculated one from the Open Quantum Materials Database"}, "ground_state": {"method": "r²SCAN", "program": "dft", "energy_above_hull_meV_per_atom": 0, "magnetic_order": "none"}, "run_times": {"this_property": ["r²SCAN relaxation in a fixed cell for the elastic constants, 5 runs (19 atoms, 147 k-points): from 8 s (2 steps) to 16 s (5 steps) on 16 vCPUs (AMD EPYC), summing to 62 s."]}}